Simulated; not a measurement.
{"formula": "Sr4OI6", "space_group": "P6_3mc", "property": "Pockels effect", "method": {"name": "r²SCAN perturbation theory for χ⁽²⁾, the Raman tensors and the Born charges, and r²SCAN+rVV10 finite displacements for the vibrations at Γ, in a clamped cell at 0 K and at low optical frequency", "program": "The DFT code, with our own scripts for combining those by Veithen, Gonze and Ghosez's formula", "known_error": "In our tests on ten bulk crystals with gaps over 1.5 eV in r²SCAN, a main entry was typically 16% from the measured one and 0.6 to 1.3 times it, but three or four times off against films of AlN and GaN, and other entries were rougher."}, "notes": ["r is in Voigt's notation, with x along a and z along c. Symmetry gives the entries that aren't listed, and all change sign in the inverted crystal.", "Each largest value is over all polarisations of the light and directions of the field. The field's sense, which isn't given, is the one that makes r positive, and its parts' signs follow that.", "A field E changes the refractive index n by −n³rE/2.", "The values leave out spin–orbit coupling.", "The remaining notes are on the crystal's structure and ground state.", "The gap of a halide in r²SCAN+rVV10 is typically 25 to 35% too narrow, by our tests.", "With spin–orbit coupling a gap in r²SCAN+rVV10 is usually too narrow, so it needn't be nearer the real one than the gap without."], "caution": "The crystal's structure or ground state is in some doubt; see the notes after the results.", "values": {"largest_r_pm_per_V": 0.85, "largest_n3r_pm_per_V": 6.59, "largest_n3r_over_the_permittivity_along_the_field_pm_per_V": 0.71, "of_the_largest_r": {"light_polarised": "at θ = 47° from z, at any φ", "field": "at θ = 74° from z and at the light's φ", "electrons_part_pm_per_V": 0.28, "ions_part_pm_per_V": 0.57, "clamped_permittivity_along_the_field": 9.3, "vibrations_that_give_most": [{"frequency_cm-1": 50, "part_pm_per_V": 0.25, "kinetic_energy": "95% on I"}, {"frequency_cm-1": 77, "part_pm_per_V": 0.25, "kinetic_energy": "83% on I and 17% on Sr"}, {"frequency_cm-1": 85, "part_pm_per_V": 0.17, "kinetic_energy": "67% on I and 32% on Sr"}]}, "r_pm_per_V": {"r51": -0.82, "r13": -0.4, "r33": -0.04}, "electrons_parts_pm_per_V": {"r51": -0.28, "r13": -0.28, "r33": 0.24}, "ions_parts_pm_per_V": {"r51": -0.54, "r13": -0.12, "r33": -0.27}, "refractive_indices_for_light_polarised": {"across c": 1.979, "along c": 1.98}}, "structure": {"cell": {"a": 10.465, "c": 8.068}, "sites": [["Sr", "2b", "1/3", "2/3", 0], ["Sr", "6c", 0.2061, 0.7939, 0.3881], ["O", "2b", "1/3", "2/3", 0.2952], ["I", "6c", 0.1342, 0.8658, 0.01], ["I", "6c", 0.4649, 0.5351, 0.6948]], "relaxed_in": "r²SCAN+rVV10", "starting_structure": "a measured one from the Crystallography Open Database"}, "ground_state": {"method": "r²SCAN+rVV10", "program": "dft", "energy_above_hull_meV_per_atom": 0, "magnetic_order": "none"}, "notes_on_the_results": {"notes": ["The electrons' response keeps r²SCAN's own gap, which is about 4.5 eV on its k-mesh, though a mesh can miss the band edges. The cell is clamped, as above its acoustic resonances, so the part that a piezoelectric strain adds is left out.", "The product n³r is largest for about the same light and field as r.", "The ratio of n³r to the clamped permittivity along the field is largest for about the same light and field as r.", "The remaining notes are on the crystal's structure and ground state.", "The ground state's band edges weren't searched for again with spin–orbit coupling, so its gap with that may be too wide."]}, "run_times": {"this_property": ["r²SCAN DFPT Raman tensors and χ⁽²⁾ with their ground state (22 atoms, 2×2×2 k-mesh, 36-point k-mesh for the density and further k-points of its own for the field's response): 4.4 min on 16 vCPUs (AMD EPYC).", "r²SCAN+rVV10 finite-difference Γ-point phonons with their ground state (22 atoms, 3×3×3 k-mesh): 3.3 min on 16 vCPUs (AMD EPYC).", "r²SCAN DFPT permittivity and Born charges with their ground state (22 atoms, 3×3×3 k-mesh, further k-points of its own for the field's response): 38 s on 16 vCPUs (AMD EPYC).", "Together these used 2.2 vCPU-hours."]}}